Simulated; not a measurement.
{"what": "Decomposition of BH2I in the gas", "formula": "BH2I", "about": "The first step by which one uncharged molecule falls into two, in the gas, which competes with atomic layer deposition. Routes of several steps, chains of radicals, reactions between molecules and those on surfaces weren't searched, and any of them can be far faster. The molecule is a precursor, a co-reactant or a possible by-product of a cycle that deposits a conductor, and may never have been made. Formulas show which atoms are joined, and no multiple bonds.", "method": {"program": "The DFT code, in Gaussian basis sets, with all electrons and scalar relativity (X2C), but for the values that are marked as in plane waves.", "search": "The learned potential OrbMol-v2 searched each species' shapes, conformers and spins. It also ranked the breaking of every bond outside a ring, and the usual eliminations, in which an atom or group moves through a ring of up to six to another that then leaves. It sought the saddles of up to six with low products. DFT followed the loss of each ligand from a metal, and what the potential found likeliest of the rest. Retro-ene steps, those that break two bonds of a ring, and most within one alkyl group weren't searched.", "structures": "The lowest few forms of each low spin, and the saddles, were relaxed in PBE0-D3(BJ), which also gave the harmonic vibrations. That used x2c-TZVPPall on C and H, and the energies' basis on other atoms.", "energies": "Single points on those structures, each with a search for lower electronic states, in x2c-TZVPPall (quadruple zeta from K on) with added diffuse functions, and with no counterpoise correction. Open shells are unrestricted, and so is a singlet where that lowers it. Each species has the spin that is lowest in ωB97M-V, which is the main method, and a saddle has the molecule's. ωB97M(2) is a double hybrid, which can fail badly for a partly filled d shell.", "CCSD(T)": "On restricted Hartree–Fock orbitals, in x2c-TZVPPall, plus MP2's change on going to x2c-QZVPPall with added diffuse functions. Hf to Hg instead have cc-pwCVTZ-PP and cc-pwCVQZ-PP, with core potentials. The valence is correlated, with any shells just under it. It isn't extrapolated to a complete basis.", "plane_waves": "Four functionals that are used on metals' surfaces are shown for comparison, and enter no rate. They are PAW single points on the same structures and spins, with 10 Å or more between periodic images, and cutoffs centred on 510 or 570 eV. RPBE has no dispersion, and optB88-vdW is close kin to rev-vdW-DF2, so their agreement shows little.", "thermal_terms": "An ideal gas of rigid rotors with unscaled harmonic vibrations, in one conformer. The entropy of modes under about 100 cm⁻¹ is damped by Grimme's formula. All the methods share these terms, and the spin–orbit shift.", "charges_and_bond_orders": "Intrinsic charges come from the DFT code's own form of intrinsic atomic orbitals, and bond orders are Wiberg–Mayer indices in similar orbitals.", "rates": "A channel with a saddle has transition-state theory's rate, with no tunnelling. One without is a rough ceiling, as no path was calculated: the equilibrium constant, times the rate at which its products would rejoin at every collision of hard spheres 5 Å across. That ceiling and kT/h cap every channel. A barrier to rejoining, a change of spin or the need to line up can make the real rate lower by powers of ten. Each is then slowed to 100 Pa of N2 by Lindemann and Hinshelwood's formula, with strong collisions and harmonic states. They're forward rates alone, and an error of 10 kJ/mol changes one 8-fold at 300 °C. The shared entropies' error can be tenfold too, and isn't in the spread."}, "check_against_measurements": "On 36 measured main-group bond enthalpies (nearly all to H, halogens or alkyls, and none of them to Ga or In), ωB97M-V is off by a mean of 10 kJ/mol (3.1%), and passes the marks that were set beforehand. A check on 9 measured activation energies (of β-hydride elimination from alkyls of B, Al and Ga, and of the decay of SiH4, Si2H6 and GeH4) missed its marks, as only 5 gave a saddle in PBE0. With ωB97M-V added for such saddles, 9 of the same cases give one, and ωB97M-V is off by a mean of 10 kJ/mol (6.3%), and most on Si2H6, whose saddle lies under its products. Its changes between like molecules are 83% off, and too few are clear for a verdict. Those had too few cases like this molecule's fastest channel to check it. Against 5 measured rates of silanes' and aluminium alkyls' eliminations at high pressure, the rates were off by a mean factor of 18.1 in ωB97M-V, 19.8 in PBE0-D3(BJ) and 86.0 in r²SCAN-D4. As free-energy barriers, in ωB97M-V, 8 differences between them of over 0.2 eV (0.68 on average) were 29% off, and 100% had the right sign. So ωB97M-V missed our pass mark (tenfold, with differences under 50% off and 85% right in sign). No transition metal's rate was checked, nor the slowing at low pressure.", "searched": {"starts_of_the_molecule": 16, "channels_ranked_by_the_learned_potential": 4, "saddles_sought": 1, "saddles_that_it_found": 1}, "doubts": ["Some of these results are doubtful; see the notes after them."], "channels": [{"reaction": "BH2I → BH2 + I", "how": "a covalent bond breaks", "products_less_the_molecule": {"enthalpy_at_298_K_kJ_per_mol": {"ωB97M-V": 355.2, "PBE0-D3(BJ)": 359.5, "r²SCAN-D4": 351.0, "ωB97M(2)": 362.0, "CCSD(T)": 359.8}, "agreement": "They agree on its sign, and span 11 kJ/mol, or 3% of ωB97M-V's.", "the_same_in_plane_waves": {"rev-vdW-DF2": 360.1, "r²SCAN+rVV10": 351.7, "optB88-vdW": 353.8, "RPBE": 340.7}, "spin–orbit_shift_within_those_kJ_per_mol (self-consistent two-component PBE0's)": -32.0, "PBE0-D3(BJ)_entropy_at_298_K_and_1_bar_J_per_mol_K": 121}, "ceiling_on_the_forward_rate_at_300_°C": {"log10_per_s_in_100_Pa_of_N2": {"ωB97M-V": -20.6, "PBE0-D3(BJ)": -21.0, "r²SCAN-D4": -20.3, "ωB97M(2)": -21.2, "CCSD(T)": -21.0}, "in_ωB97M-V": {"at_high_pressure": {"log10_per_s": -16.0, "Arrhenius_energy_kJ_per_mol": 355, "log10_of_the_prefactor_per_s": 16.4}, "log10_of_the_share_of_10_Pa_of_this_reactant_that_this_step_alone_would_split_at_equilibrium": -11.0}}}, {"reaction": "BH2I → BI + H2", "how": "H and H join and leave the same B", "products_less_the_molecule": {"enthalpy_at_298_K_kJ_per_mol": {"ωB97M-V": 289.4, "PBE0-D3(BJ)": 304.1, "r²SCAN-D4": 297.1, "ωB97M(2)": 293.5, "CCSD(T)": 272.4}, "agreement": "They agree on its sign, and span 32 kJ/mol, or 11% of ωB97M-V's.", "the_same_in_plane_waves": {"rev-vdW-DF2": 276.5, "r²SCAN+rVV10": 297.4, "optB88-vdW": 276.8, "RPBE": 266.4}, "spin–orbit_shift_within_those_kJ_per_mol (self-consistent two-component PBE0's)": -0.4, "PBE0-D3(BJ)_entropy_at_298_K_and_1_bar_J_per_mol_K": 110}, "saddle": {"notes": "It's the lowest of 16 tries with the learned potential, refined in PBE0-D3(BJ). It was followed downhill to both sides in PBE0-D3(BJ).", "over_the_molecule": {"enthalpy_at_298_K_kJ_per_mol": {"ωB97M-V": 360.6, "PBE0-D3(BJ)": 352.7, "r²SCAN-D4": 346.0, "ωB97M(2)": 369.1, "CCSD(T)": 355.3}, "agreement": "They agree on its sign, and span 23 kJ/mol, or 6% of ωB97M-V's.", "the_same_in_plane_waves": {"rev-vdW-DF2": 337.0, "r²SCAN+rVV10": 345.0, "optB88-vdW": 343.4, "RPBE": 332.4}, "spin–orbit_shift_within_those_kJ_per_mol (self-consistent two-component PBE0's)": -0.7, "PBE0-D3(BJ)_entropy_at_298_K_and_1_bar_J_per_mol_K": 8}, "in_PBE0-D3(BJ)": {"imaginary_wavenumber_cm⁻¹": 827, "breaking": [{"bond": "B–H", "length_Å": 1.525, "PBE0_order": 0.65}, {"bond": "B–H", "length_Å": 1.305, "PBE0_order": 0.6}], "forming": [{"bond": "H–H", "length_Å": 0.944, "PBE0_order": 0.31}], "atoms_Å": "B 0.000 0.000 0.000; H 1.192 0.950 -0.019; H 1.304 0.013 0.017; I -1.163 1.785 -0.082"}}, "forward_rate_at_300_°C": {"log10_per_s_in_100_Pa_of_N2": {"ωB97M-V": -21.5, "PBE0-D3(BJ)": -20.9, "r²SCAN-D4": -20.3, "ωB97M(2)": -22.3, "CCSD(T)": -21.1}, "in_ωB97M-V": {"at_high_pressure": {"log10_per_s": -19.4, "Arrhenius_energy_kJ_per_mol": 365, "log10_of_the_prefactor_per_s": 13.9}, "log10_of_the_share_of_10_Pa_of_this_reactant_that_this_step_alone_would_split_at_equilibrium": -8.3}}}, {"reaction": "BH2I → BHI + H", "how": "a covalent bond breaks", "products_less_the_molecule": {"enthalpy_at_298_K_kJ_per_mol": {"ωB97M-V": 439.0, "PBE0-D3(BJ)": 416.4, "r²SCAN-D4": 411.6, "ωB97M(2)": 435.5, "CCSD(T)": 431.7}, "agreement": "They agree on its sign, and span 27 kJ/mol, or 6% of ωB97M-V's.", "the_same_in_plane_waves": {"rev-vdW-DF2": 425.2, "r²SCAN+rVV10": 411.3, "optB88-vdW": 423.8, "RPBE": 404.2}, "spin–orbit_shift_within_those_kJ_per_mol (self-consistent two-component PBE0's)": -0.3, "PBE0-D3(BJ)_entropy_at_298_K_and_1_bar_J_per_mol_K": 120}, "ceiling_on_the_forward_rate_at_300_°C": {"log10_per_s_in_100_Pa_of_N2": {"ωB97M-V": -27.8, "PBE0-D3(BJ)": -25.9, "r²SCAN-D4": -25.4, "ωB97M(2)": -27.5, "CCSD(T)": -27.2}, "in_ωB97M-V": {"at_high_pressure": {"log10_per_s": -23.1, "Arrhenius_energy_kJ_per_mol": 440, "log10_of_the_prefactor_per_s": 17.1}, "log10_of_the_share_of_10_Pa_of_this_reactant_that_this_step_alone_would_split_at_equilibrium": -14.8}}}], "these_channels_together": {"conditions": "10 Pa of the vapour in 100 Pa of N2. In ωB97M-V at 300 °C the fastest is BH2I → BH2 + I, which has only a ceiling. It's for single molecules, with no oligomer counted.", "fastest_of_them_at_300_°C": {"ωB97M-V": "BH2I → BH2 + I", "PBE0-D3(BJ)": "BH2I → BI + H2", "r²SCAN-D4": "BH2I → BH2 + I", "ωB97M(2)": "BH2I → BH2 + I", "CCSD(T)": "BH2I → BH2 + I"}, "log10_of_the_ceiling_on_the_forward_rate_per_s": {"100 °C": {"ωB97M-V": -37.6, "PBE0-D3(BJ)": -37.8, "r²SCAN-D4": -36.8, "ωB97M(2)": -38.6, "CCSD(T)": -38.0}, "200 °C": {"ωB97M-V": -27.3, "PBE0-D3(BJ)": -27.4, "r²SCAN-D4": -26.6, "ωB97M(2)": -28.0, "CCSD(T)": -27.5}, "300 °C": {"ωB97M-V": -20.6, "PBE0-D3(BJ)": -20.6, "r²SCAN-D4": -20.0, "ωB97M(2)": -21.2, "CCSD(T)": -20.7}, "400 °C": {"ωB97M-V": -15.9, "PBE0-D3(BJ)": -15.9, "r²SCAN-D4": -15.4, "ωB97M(2)": -16.4, "CCSD(T)": -16.0}}, "spread_across_methods_in_powers_of_ten": {"100 °C": 1.8, "200 °C": 1.4, "300 °C": 1.2, "400 °C": 1.0}, "°C_at_which_the_ceiling_on_the_forward_rate_reaches_0.01_per_s": {"ωB97M-V": "over 800", "PBE0-D3(BJ)": "over 800", "r²SCAN-D4": "over 800", "ωB97M(2)": "over 800", "CCSD(T)": "over 800"}, "°C_at_which_BH2I → BH2 + I_alone_would_split_1%_of_10_Pa_of_its_reactant_at_equilibrium": {"ωB97M-V": "over 800", "PBE0-D3(BJ)": "over 800", "r²SCAN-D4": "over 800", "ωB97M(2)": "over 800", "CCSD(T)": "over 800"}}, "species": [{"species": "BH2I", "spin_in_ωB97M-V": "singlet", "in_PBE0-D3(BJ)": {"bond_lengths_Å": {"B–H": [1.19], "B–I": [2.1]}, "dipole_moment_D": 0.41, "highest_filled_level_eV": -7.59, "orbital_gap_eV": 5.37, "zero_point_energy_kJ_per_mol": 52.8, "entropy_at_298_K_J_per_mol_K": 254, "atoms_Å": "B 0.000 0.000 0.000; H 0.919 0.535 -0.528; H 0.047 -1.072 0.508; I -1.835 1.020 0.040"}}, {"species": "BH2", "spin_in_ωB97M-V": "doublet", "in_PBE0-D3(BJ)": {"bond_lengths_Å": {"B–H": [1.19]}, "atoms_Å": "B 0.000 0.000 0.000; H 0.501 0.488 -0.963; H -0.273 -1.138 0.217"}}, {"species": "I", "spin_in_ωB97M-V": "doublet"}, {"species": "BHI", "spin_in_ωB97M-V": "doublet", "in_PBE0-D3(BJ)": {"bond_lengths_Å": {"B–H": [1.19], "B–I": [2.08]}, "atoms_Å": "B 0.000 0.000 0.000; H 0.641 0.915 0.415; I 0.809 -1.781 -0.690"}}, {"species": "H", "spin_in_ωB97M-V": "doublet"}, {"species": "BI", "spin_in_ωB97M-V": "singlet", "in_PBE0-D3(BJ)": {"bond_lengths_Å": {"B–I": [2.13]}, "atoms_Å": "B 0.000 0.000 0.000; I -1.051 1.808 -0.419"}}, {"species": "H2", "spin_in_ωB97M-V": "singlet", "in_PBE0-D3(BJ)": {"bond_lengths_Å": {"H–H": [0.74]}, "atoms_Å": "H 0.000 0.000 0.000; H -0.017 0.678 -0.309"}}], "relaxed_again_in_plane_waves": {"method": "From the same search, relaxed in rev-vdW-DF2 with the spin held, and with vibrations by finite differences. Its entropy is harmonic, at 1 bar, with softer modes raised to 50 cm⁻¹.", "species": [{"species": "BH2I", "in_rev-vdW-DF2": {"spin": "singlet", "entropy_at_298_K_J_per_mol_K": 254, "wavenumbers_cm⁻¹_(imaginary_as_negative)": "585 730 897 1129 2558 2683"}}]}, "notes_on_the_results": {"doubts": ["The DFT code warned of the saddle of BH2I → BI + H2 in r²SCAN-D4 (unstable start), so that method's value is less sure."]}, "run_times": ["search over shapes, conformers and spins, with the learned potential OrbMol-v2, 5 runs (2 to 4 atoms): 8 to 27 s each on 4 vCPUs (AMD EPYC, Intel Xeon).", "rev-vdW-DF2 relaxations and vibrations in plane waves, in the DFT code (4 atoms): 189 s on 8 vCPUs (AMD EPYC).", "single points in four functionals in plane waves, in the DFT code, 10 runs (1 to 4 atoms): 44 to 297 s each on 8 vCPUs (AMD EPYC).", "PBE0-D3(BJ) relaxations and vibrations, in the DFT code, 7 runs (1 to 4 atoms): 3 to 104 s each on 4 vCPUs (AMD EPYC).", "single points in four functionals, with PBE0's charges and bond orders, in the DFT code, 8 runs (1 to 4 atoms): 4 to 64 s each on 4 vCPUs (AMD EPYC).", "survey of the ways to fall apart, with the learned potential OrbMol-v2 (4 atoms): 23 s on 4 vCPUs (AMD EPYC).", "PBE0 single points without and with spin–orbit coupling, in the DFT code, 8 runs (1 to 4 atoms): 2 to 19 s each on 4 vCPUs (AMD EPYC).", "CCSD(T) in a triple-zeta basis, and MP2 in a quadruple-zeta one, in the DFT code, 8 runs (1 to 4 atoms): 2 to 16 s each on 4 vCPUs (AMD EPYC).", "search for a saddle point, with the learned potential OrbMol-v2 (4 atoms): 65 s on 4 vCPUs (AMD EPYC).", "PBE0-D3(BJ) saddle search and vibrations, in the DFT code (4 atoms): 164 s on 4 vCPUs (AMD EPYC)."]}